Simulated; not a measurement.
{"formula": "Rb3K4AgBr8", "space_group": "C2/m", "property": "effective masses", "method": {"name": "r²SCAN+rVV10 without spin–orbit coupling or phonons, as the bare bands' conductivity masses, averaged over each edge's carriers at 300 K", "program": "The DFT code and BoltzTraP2 26.3.1", "known_error": "We have no test on bands as narrow as its holes', whose masses depend strongly on the functional, and whose real carriers often hop as small polarons, while in our tests the electrons' masses of 12 semiconductors were 8% off HSE06's."}, "notes": ["A carrier's mass is the harmonic mean over directions.", "The distance to the next band is the least at one k-point, among the states within 0.1 eV of the edge.", "Values are capped at 50 mₑ. A heavier mass is only rough, and the interpolation's noise can make it far too light.", "The calculated cell is nearly 4 copies of a smaller one. That folds the bands, so the next band can be the same one, brought from another wavevector.", "The remaining notes are on the crystal's structure and ground state.", "r²SCAN+rVV10 puts Cu's and Ag's filled d levels too high, so such a compound's gap is typically 1 to 2 eV too narrow, and can close."], "values": {"electron_mass_mₑ": 0.43, "electron_masses_by_direction_mₑ": {"at 8° from c": 0.41, "along b": 0.42, "at 8° from the normal to the bc plane": 0.46}, "electron_density_of_states_mass_mₑ": 0.42, "effective_density_of_conduction_states_at_300_K_per_cm3": 6.8e+18, "distance_to_the_next_conduction_band_eV": 1.85, "hole_mass_mₑ": 10, "hole_masses_by_direction_mₑ": {"along c": 4.7, "along b": 12, "normal to the bc plane": "over 50"}, "hole_density_of_states_mass_mₑ": 10, "effective_density_of_valence_states_at_300_K_per_cm3": 8.4e+20, "distance_to_the_next_valence_band_eV": 0.26}, "structure": {"cell": {"a": 16.053, "b": 9.276, "c": 9.232, "beta": 124.9}, "sites": [["Rb", "2a", 0, 0, 0], ["Rb", "4e", 0.25, 0.25, 0], ["K", "2c", 0, 0, 0.5], ["K", "2d", 0, 0.5, 0.5], ["K", "4f", 0.25, 0.25, 0.5], ["Ag", "2b", 0, 0.5, 0], ["Br", "4i", 0.2508, 0, 0.742], ["Br", "4i", 0.2547, 0, 0.2641], ["Br", "8j", 0.0042, 0.2765, 0.2359]], "relaxed_in": "r²SCAN+rVV10", "starting_structure": "a calculated one from the Alexandria database"}, "ground_state": {"method": "r²SCAN+rVV10", "program": "dft", "energy_above_hull_meV_per_atom": 44, "magnetic_order": "none"}, "notes_on_the_results": {"notes": ["Holes: 4.70 mₑ along c, 12.0 along b and 200 normal to the bc plane, with a harmonic mean of 9.97. Their density-of-states mass, with all bands and valleys, is 10.4 mₑ. At the edge's own wavevector, the next band lies 0.60 eV lower. Among the states within 0.1 eV of the edge, that vertical distance falls to about 0.26 eV."]}, "run_times": {"this_property": ["r²SCAN+rVV10 single point with band energies, 5 runs (16 atoms, 16 k-points): from 11 s (bands at 124 k-points) to 67 s (bands at 320 k-points) on 16 vCPUs, summing to 3.2 min.", "BoltzTraP2, band interpolation and Boltzmann transport (16 atoms, 3 bands, 352 irreducible k-points): 2 s on 4 vCPUs (AMD EPYC).", "Together these used 52 vCPU-minutes."]}}